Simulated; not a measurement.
{"material": "amorphous Hf₇₆Al₂₄ oxide", "family": "amorphous high-κ oxides", "design": {"base": "Hf", "second": "Al", "second_percent": 24, "third": null, "third_percent": 0, "fourth": null, "fourth_percent": 0, "nitrogen": 0}, "nominal_atomic_percent": {"Al": 8.33, "Hf": 26.39, "O": 65.28}, "method": "One cell of this glass, which learned potentials quenched from the melt and DFT then relaxed. One cell's values scatter about the glass's. Springs kept the hot anions from pairing. So fast a quench leaves more disorder than a real glass has, and the composition may really crystallise or unmix. VASP then calculated the cells in r²SCAN+rVV10 at one k-point, without spin. A cell counts as relaxed if no force is over 0.15 eV/Å. A learned potential proposes how the ions follow a strain or a field, and directions in which it slides are pinned. That can leave one cell's modulus a fifth too high. The moduli are Voigt's averages, an upper bound. Neighbours are counted within 1.32 times the cation's usual distance to its three nearest anions, and their means are over the cations. The mean bond length averages each kind of bond's median. The formation energy is from the elements' crystals and molecules, whose runs had their own cutoff and k-meshes, with no correction. The electrons' responses are plain r²SCAN's. The spectrum is of independent electrons on a finer mesh, with the empty bands raised by HSE06's shift. Tauc's line is fitted where α is 30,000 to 200,000 per cm, and no gap is given where it ends well below the cells' lowest transitions. The index is at 633 nm, from ε∞ in a finite field, with that spectrum's dispersion.", "check_against_measurements": {"summary": "Against measurements on dense films and bulk glasses of oxides and oxynitrides, this method's mean error, and its root-mean-square error in a change, were: density 1% low and 5% (45 cases); Young's modulus 18% low and 21% (29 cases); index 1% high and 3% (34 cases); dielectric constant κ 3% low and 37% (76 cases); Tauc gap 13% low and 23% (31 cases, and 1 with no value). Over amorphous materials of all sorts, they were 1% high and 2% for 50 bond lengths, and 1% high and 13% for 53 coordination numbers. No formation energy or thermal conductivity was compared.", "properties": {"density": {"bar": "met", "least_change_taken_as_resolved": "12%"}, "Young's modulus": {"bar": "missed, with an error in a change of 21% (23% among films), against a bar of 11% and 64% for predicting no change", "least_change_taken_as_resolved": "26%"}, "refractive index": {"bar": "missed, with an error in a change of 4.1% among films, against a bar of 3.5% and 19% for predicting no change", "least_change_taken_as_resolved": "7%"}, "dielectric constant κ": {"bar": "missed, with an error in a change of 37% (45% among films), against a bar of 15% and 90% for predicting no change", "least_change_taken_as_resolved": "57%"}, "Tauc gap": {"bar": "missed, with an error in a change of 23%, against a bar of 9% and 39% for predicting no change", "least_change_taken_as_resolved": "26%"}, "mean bond length": {"bar": "missed, with an error in a change of 2.7% among films, against a bar of 2% and 22% for predicting no change", "least_change_taken_as_resolved": "4%"}, "mean coordination number": {"bar": "missed, with an error in a change of 13% (15% among films), against a bar of 10% and 69% for predicting no change", "least_change_taken_as_resolved": "17%"}}}, "atoms_in_the_cell": {"Al": 8, "Hf": 26, "O": 64}, "density_g_per_cm3": 8.488, "youngs_modulus_gpa": 171.111, "mean_coordination": 6.088, "mean_bond_length_angstrom": 2.059, "formation_energy_ev_per_atom": -3.63, "static_dielectric_constant": 18.454, "refractive_index": 2.033, "tauc_gap_ev": 5.36, "bulk_modulus_gpa": 146.552, "shear_modulus_gpa": 65.539, "electronic_dielectric_constant": 4.021, "hse06_gap_between_levels_at_gamma_ev": 5.304, "failures": [], "structure_from_the_learned_potential": {"cubic_cell_side_angstrom": 10.556, "positions_angstrom": {"Al": [[2.141, 4.907, 5.327], [10.009, 1.033, 0.437], [1.33, 3.247, 0.672], [0.615, 2.499, 5.422], [9.792, 1.746, 8.174], [8.662, 9.408, 5.287], [8.084, 2.047, 5.638], [3.602, 4.559, 2.448]], "Hf": [[9.74, 3.592, 3.014], [6.445, 7.956, 2.434], [3.804, 7.447, 4.513], [2.942, 8.345, 7.822], [6.258, 4.699, 1.198], [10.422, 9.081, 8.536], [4.895, 5.634, 7.524], [3.413, 1.321, 5.917], [0.984, 9.81, 5.402], [6.79, 4.528, 4.149], [8.205, 4.15, 8.678], [2.064, 3.442, 8.274], [4.164, 1.641, 2.08], [9.271, 9.236, 2.021], [10.015, 6.58, 3.644], [5.341, 2.624, 8.826], [0.38, 6.416, 0.145], [6.572, 10.465, 0.178], [7.882, 7.447, 9.829], [7.66, 6.817, 6.533], [3.006, 0.468, 9.777], [0.087, 6.435, 6.957], [5.866, 9.722, 7.525], [2.024, 8.925, 2.028], [4.188, 7.235, 0.36], [6.076, 0.143, 4.192]], "O": [[10.55, 5.21, 2.095], [6.372, 0.906, 8.813], [2.175, 7.638, 0.433], [7.195, 8.764, 6.274], [3.237, 5.424, 3.9], [2.26, 8.74, 4.132], [9.767, 8.23, 10.41], [0.926, 6.31, 5.055], [3.333, 6.179, 6.25], [2.973, 0.096, 1.294], [0.368, 10.271, 1.357], [5.218, 8.944, 0.836], [0.654, 2.186, 7.209], [8.741, 5.04, 4.319], [3.991, 6.918, 8.916], [3.892, 4.234, 8.628], [2.643, 3.181, 1.867], [10.476, 2.476, 1.449], [1.091, 8.283, 6.825], [6.237, 3.931, 7.615], [5.944, 0.679, 2.184], [4.663, 1.605, 0.043], [8.409, 0.502, 0.957], [1.754, 9.613, 9.09], [6.684, 2.695, 4.817], [1.327, 4.635, 10.142], [5.303, 8.772, 4.035], [8.432, 2.415, 7.292], [2.684, 10.143, 6.578], [7.021, 9.145, 9.111], [5.307, 0.564, 6.174], [10.039, 9.548, 4.019], [7.587, 9.441, 3.409], [8.433, 7.28, 2.62], [6.011, 6.017, 2.981], [0.89, 7.005, 8.802], [1.552, 1.11, 4.882], [9.035, 7.664, 7.983], [6.675, 6.464, 8.294], [9.886, 10.068, 6.668], [2.851, 3.289, 6.075], [1.198, 4.809, 7.112], [9.543, 2.932, 9.467], [4.582, 8.282, 6.605], [6.113, 5.798, 5.678], [0.348, 7.766, 2.182], [4.199, 5.295, 0.961], [7.777, 3.909, 2.307], [8.992, 5.664, 9.989], [6.359, 6.595, 0.472], [4.256, 9.661, 8.856], [5.11, 3.551, 2.602], [1.709, 2.067, 9.933], [4.132, 1.082, 3.999], [6.65, 3.654, 10.108], [3.535, 1.738, 8.106], [9.232, 7.511, 5.396], [9.542, 2.324, 4.683], [8.933, 5.248, 7.108], [9.953, 0.384, 9.282], [0.903, 3.852, 4.345], [7.772, 0.402, 5.295], [7.59, 8.78, 0.907], [3.701, 7.622, 2.416]]}}, "structure_relaxed_by_dft": {"cubic_cell_side_angstrom": 10.478, "positions_angstrom": {"Al": [[2.144, 4.92, 5.311], [9.862, 1.184, 0.365], [1.338, 3.198, 0.737], [0.517, 2.487, 5.417], [9.82, 1.42, 8.009], [8.349, 9.131, 5.006], [8.015, 1.886, 5.66], [3.617, 4.579, 2.455]], "Hf": [[9.61, 3.543, 3.04], [6.27, 7.976, 2.39], [3.79, 7.497, 4.483], [3.01, 8.338, 7.632], [6.251, 4.707, 1.142], [10.412, 8.935, 8.563], [4.836, 5.566, 7.445], [3.329, 1.402, 5.859], [0.896, 9.792, 5.417], [6.602, 4.393, 4.085], [8.228, 3.941, 8.679], [2.061, 3.452, 8.31], [4.101, 1.636, 2.001], [9.155, 9.218, 1.967], [9.91, 6.547, 3.636], [5.321, 2.571, 8.68], [0.328, 6.339, 0.23], [6.502, 10.433, 0.083], [7.784, 7.386, 9.696], [7.642, 6.512, 6.415], [3.042, 0.422, 9.644], [0.115, 6.382, 6.936], [5.991, 9.702, 7.282], [1.948, 8.92, 2.004], [4.127, 7.177, 0.313], [5.999, 0.346, 4.132]], "O": [[10.419, 5.166, 2.114], [6.475, 0.946, 8.657], [2.118, 7.481, 0.541], [7.069, 8.4, 6.087], [3.231, 5.448, 3.893], [2.223, 8.745, 4.067], [9.65, 8.119, 10.405], [0.925, 6.296, 5.012], [3.277, 6.304, 6.248], [2.956, 0.109, 1.262], [0.372, 10.223, 1.414], [5.102, 8.947, 0.654], [0.729, 2.254, 7.189], [8.522, 5.02, 4.393], [3.998, 6.932, 8.792], [3.921, 4.217, 8.625], [2.646, 3.199, 1.91], [10.416, 2.464, 1.533], [1.053, 8.246, 6.809], [6.296, 3.843, 7.506], [5.891, 0.729, 2.114], [4.701, 1.536, 10.451], [8.327, 0.525, 0.936], [1.862, 9.39, 9.111], [6.689, 2.448, 4.644], [1.289, 4.561, 10.102], [5.232, 8.885, 3.968], [8.498, 2.343, 7.243], [2.606, 10.131, 6.535], [7.011, 9.093, 8.953], [5.201, 0.704, 6.127], [9.876, 9.48, 4.053], [7.491, 9.523, 3.377], [8.294, 7.331, 2.713], [6.026, 5.984, 2.933], [0.813, 6.889, 8.805], [1.489, 1.152, 4.832], [8.965, 7.586, 7.902], [6.602, 6.39, 8.167], [10.027, 10.326, 6.901], [3.037, 3.411, 5.997], [1.291, 4.808, 7.08], [9.486, 2.612, 9.5], [4.569, 8.364, 6.367], [5.96, 5.64, 5.612], [0.293, 7.723, 2.206], [4.192, 5.228, 0.924], [7.723, 3.866, 2.293], [8.849, 5.539, 9.979], [6.255, 6.59, 0.42], [4.341, 9.701, 8.584], [5.117, 3.559, 2.609], [1.757, 2.032, 9.934], [4.048, 1.14, 3.924], [6.611, 3.581, 10.016], [3.461, 1.769, 8.038], [9.193, 7.435, 5.391], [9.413, 2.189, 4.638], [8.97, 5.105, 7.159], [9.999, 0.252, 9.339], [0.82, 3.859, 4.394], [7.597, 0.196, 5.616], [7.463, 8.735, 0.878], [3.866, 7.59, 2.383]]}}, "run_times": ["melt and quench on the learned potential PET-MAD-S 1.6 (with VASP's single points, to correct its pressure), 5 runs (98 atoms): 4,718 to 8,728 s each on 4 vCPUs (AMD EPYC, Intel Xeon).", "r²SCAN+rVV10 relaxation in VASP, 6 runs (98 atoms): 224 to 883 s each on 16 vCPUs (AMD EPYC, Intel Xeon).", "r²SCAN response to a field in VASP, 4 runs (98 atoms): 670 to 1,563 s each on 16 vCPUs (AMD EPYC, Intel Xeon).", "r²SCAN+rVV10 force constants in VASP, 4 runs (98 atoms): 545 to 788 s each on 16 vCPUs (AMD EPYC, Intel Xeon).", "r²SCAN+rVV10 elastic constants in VASP, 6 runs (98 atoms): 684 to 1,573 s each on 16 vCPUs (AMD EPYC, Intel Xeon).", "HSE06 levels in VASP, 4 runs (98 atoms): 147 to 276 s each on 16 vCPUs (AMD EPYC).", "r²SCAN optical spectrum in VASP, 4 runs (98 atoms): 454 to 995 s each on 16 vCPUs (AMD EPYC).", "melt and quench on the learned potential PET-MAD-S 1.6 (98 atoms): 4,711 s on 4 vCPUs (AMD EPYC)."]}